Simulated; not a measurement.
{"formula": "BiAlCl6", "space_group": "P2_1/c", "property": "band gap", "method": {"name": "HSE06, without phonons or spin–orbit coupling, but for the values that name the coupling", "program": "dft", "known_error": "In our tests on 56 compounds of Tl, Pb or Bi, HSE06 without spin–orbit coupling missed the measured gap by 0.5 eV on average, and was usually too wide."}, "notes": ["The change that spin–orbit coupling makes to the gap is from HSE06 made self-consistent with it.", "In our tests on 16 gaps under 4 eV, HSE06 with the coupling was 0.2 eV narrower than measured on average, and it can be 1 eV narrower in an ionic crystal.", "Coordinates of k are in the reciprocal axes of the conventional cell."], "structure": {"cell": {"a": 7.638, "b": 11.821, "c": 10.083, "beta": 93.3}, "sites": [["Bi", "4e", 0.1896, 0.0375, 0.1518], ["Al", "4e", 0.5014, 0.2296, 0.7769], ["Cl", "4e", 0.0171, 0.571, 0.178], ["Cl", "4e", 0.009, 0.6379, 0.5432], ["Cl", "4e", 0.2539, 0.2109, 0.6665], ["Cl", "4e", 0.2814, 0.6632, 0.8261], ["Cl", "4e", 0.4799, 0.5938, 0.1752], ["Cl", "4e", 0.506, 0.1304, 0.9555]], "relaxed_in": "r²SCAN+rVV10", "starting_structure": "a measured one from the Crystallography Open Database"}, "values": {"band_gap_eV": 4.89, "gap_type": "indirect", "valence_top_at": "zone-boundary point k = (0.5, 0, 0)", "conduction_bottom_at": "Γ", "least_direct_gap_eV": 5.03, "least_direct_gap_at": "Γ", "band_gap_with_spin_orbit_eV": 4.09, "least_direct_gap_with_spin_orbit_eV": 4.17}, "ground_state": {"method": "r²SCAN+rVV10", "program": "dft", "energy_above_hull_meV_per_atom": 12, "band_gap_eV": 4.26, "band_gap_with_spin_orbit_eV": 3.47, "magnetic_order": "none"}, "run_times": {"this_property": ["HSE06 single point with band energies, 2 runs (32 atoms): 36 s (6 k-points, bands at 3 k-points) and 51 s (8 k-points, bands at 5 k-points) on 32 vCPUs (AMD EPYC).", "HSE06+SOC single point with band energies (32 atoms, 6 k-points, bands at 3 k-points): 3.3 min on 32 vCPUs (AMD EPYC).", "Together these used 2.5 vCPU-hours."]}}